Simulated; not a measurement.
{"formula": "RhIr8", "space_group": "I4/mmm", "property": "optical response and colour of a metal", "method": {"name": "r²SCAN", "program": "dft", "known_error": "In our tests on 21 metals, its reflectance near 633 nm missed the measured one by 4 percentage points in the median, but by 19 to 28 in copper, TiN and AuAl₂, and in an earlier test by 38 in VN."}, "notes": ["The spectrum is that of independent particles, without local fields or spin–orbit coupling. The free electrons' damping isn't calculated, but taken as 0.1 eV. The transitions between bands are smeared by 0.1 eV, and their lifetimes, which would smooth peaks and dips, are left out.", "A reflectance is a flat surface's at normal incidence, and the colour is that of its mirror reflection in daylight. They and ε are means over polarisations. The film is free-standing and has that mean ε, and the sunlight is AM1.5G. The sphere is far smaller than the wavelength, and a value for a range is a mean over photon energy.", "The lowest plasmon is taken as the first energy at which ε₁ rises through zero with an ε₂ under 2, or under 5 if that zero is sharp."], "structure": {"cell": {"a": 8.144, "c": 3.839}, "sites": [["Rh", "2a", 0, 0, 0], ["Ir", "8h", 0.3324, 0.3324, 0], ["Ir", "8i", 0.3339, 0, 0]], "relaxed_in": "r²SCAN", "starting_structure": "a calculated one from the Alexandria database"}, "values": {"unscreened_plasma_energy_of_free_electrons_eV": 8.94, "polarisation_of_plasmon_and_onset": "none, as they are those of the mean ε", "lowest_plasmon_eV": null, "interband_onset_eV": null, "reflectance_percent": {"450 nm": 76, "550 nm": 74, "633 nm": 75, "650 nm": 75}, "permittivity_at_633_nm": {"ε1": -23, "ε2": 37}, "interband_ε2": {"0.5 eV": 95, "0.75 eV": 62, "1 eV": 48, "1.25 eV": 39, "1.5 eV": 36, "2 eV": 36, "3 eV": 17, "5 eV": 5.4}, "plasmonic_quality_−ε1/ε2_at_633_nm": 0.62, "colour_CIELAB": {"L*": 89, "a*": 1, "b*": -1, "C*": 1}, "sunlight_absorbed_by_an_opaque_piece_percent": 20, "daylight_through_a_10_nm_film_percent": 9, "width_of_hyperbolic_range_eV": 0.0, "absorption_of_a_small_sphere_in_water_um2_per_um3": {"400 to 700 nm": 6.8, "700 to 1350 nm": 1.9}, "mean_interband_ε2_from_800_to_2500_nm": 52}, "ground_state": {"method": "r²SCAN", "program": "dft", "energy_above_hull_meV_per_atom": 0, "magnetic_order": "none"}, "notes_on_the_results": {"notes": ["The mean ε₁ first rises through zero at 8.11 eV, but with an ε₂ of 3.1 that is too damped to count as a plasmon. With such a loss a zero counts only if its width is under a fifth of its energy, and this one's width is 5.19 eV. The mean ε has no plasmon up to 24 eV.", "The mean ε₂ of the transitions between bands is already over 1 at 0.3 eV, the lowest energy that is looked at, so no onset is given.", "The absorption of a small sphere of it in water has no strong, clear peak between 0.5 and 5 eV, but rises to 37 μm² per μm³ by 5 eV. The sphere's plasmon needs ε₁ near −3.5 and a small ε₂."]}, "run_times": {"this_property": ["r²SCAN single point with independent-particle optics (9 atoms, 648 k-points, 167 bands, k·p interpolation between the k-points): 4.2 min on 4 vCPUs (AMD EPYC)."]}}